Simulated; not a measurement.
{"formula": "AlVO4", "space_group": "C222_1", "property": "surface energy and band edges", "of": {"face": "(0 0 1)", "termination": "half a plane of Al, with O at 0.91 Å beneath it as cut"}, "method": {"name": "r²SCAN on a slab", "program": "dft"}, "notes": ["The cut leaves half of one plane on each side, and a face that ends in a whole plane can have very different values.", "The cut breaks 6.4 Al–O (1.75 Å) bonds per nm², for the two new faces together.", "The slab is bare and stoichiometric. A learned potential (PET-OMat) chose its cut and starting positions, from which r²SCAN relaxed it, with its middle held.", "The remaining notes are on the crystal's structure and ground state.", "In our tests on thirteen oxides of pentavalent V, the gap in r²SCAN was from 13% narrower than the measured one to 30% wider, and more often wider."], "caution": "Some of these results are doubtful; see the notes after them.", "structure": {"cell": {"a": 7.933, "b": 7.932, "c": 7.922}, "sites": [["Al", "4a", 0.2389, 0, 0], ["V", "4b", 0, 0.2611, 0.25], ["O", "8c", 0.1115, 0.1377, 0.1153], ["O", "8c", 0.1344, 0.3848, 0.3618]], "relaxed_in": "r²SCAN", "starting_structure": "a calculated one from the Alexandria database", "slab": {"atoms": 72, "thickness_A": 23.8, "surface_cell": {"a": 7.93, "b": 7.93, "gamma": 90.0}}}, "values": {"surface_energy_J_per_m2": null, "ionisation_energy_eV": null, "electron_affinity_eV": null}, "ground_state": {"method": "r²SCAN", "program": "dft", "energy_above_hull_meV_per_atom": 40, "magnetic_order": "none"}, "notes_on_the_results": {"notes": ["More than 3.5 Å below the face, neighbouring atoms move 0.6 Å against each other as the slab relaxes, so it may no longer be a piece of this crystal. So its figures are unreliable, and none is given as a value.", "The remaining notes are on the crystal's structure and ground state.", "The crystal lies 40 meV per atom above another structure of this formula, one from the Materials Project in space group P-1."], "on_the_method": {"known_error": "None applies, since it gives no value."}}, "run_times": {"this_property": ["The learned potential PET-OMat, first guess at the structure, which DFT may not use (12 atoms): 9 s on 4 vCPUs (Intel Xeon).", "The learned potential PET-OMat, screening and relaxations of candidate slabs, 4 runs (at most 128 atoms): from 2.2 min (1 face) to 15 min (12 faces) on 16 vCPUs (AMD EPYC), summing to 24 min.", "r²SCAN relaxation in a fixed cell, 6 runs (cell with vacuum): from 33 s (24 atoms, 9 k-points, 9 steps) to 3.5 min (120 atoms, 6 k-points, 12 steps) on 16 vCPUs, summing to 9.8 min.", "r²SCAN single point, 6 runs: from 15 s (12 atoms, 63 k-points) to 59 s (24 atoms, 12 k-points, cell with vacuum) on 4 vCPUs (Intel Xeon), summing to 3.4 min.", "r²SCAN single point, 12 runs: from 10 s (72 atoms, 2 k-points, cell with vacuum) to 13 min (72 atoms, 49 k-points, cell with vacuum) on 16 vCPUs, summing to 24 min.", "r²SCAN single point with band energies, 3 runs (cell with vacuum): from 49 s (36 atoms, 12 k-points, bands at 22 k-points) to 4.6 min (120 atoms, 6 k-points, bands at 14 k-points) on 16 vCPUs (Intel Xeon), summing to 7.1 min.", "r²SCAN single point with band energies (12 atoms, 32 k-points, bands at 1 k-point): 9 s on 4 vCPUs (Intel Xeon).", "HSE06 single point with band energies (12 atoms, 32 k-points, bands at 1 k-point): 13 s on 16 vCPUs (AMD EPYC).", "HSE06 single point, 2 runs (cell with vacuum): 27 s (24 atoms, 6 k-points) and 3.6 min (72 atoms, 2 k-points) on 16 vCPUs (Intel Xeon).", "Together these used 19 vCPU-hours.", "These runs were for 5 cuts of its faces together."]}}